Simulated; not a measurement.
{"material": "amorphous SiO₂/largely crystalline HfO₂ with an oxide layer of 50% Bi and 50% Ca", "family": "dipole layers between amorphous silica and largely crystalline hafnia", "design": {"dopant": "Ca", "codopant": "Bi", "share": 50}, "added_cations_1e14_per_cm2": {"Bi": 3.63, "Ca": 3.63}, "method": "Learned potentials made this structure. NEP89 quenched the two films, and PET-MAD relaxed them, and then, with every mass set to 25 u, melted the middle of the stack at 5000 K, held it at 3200 K for 4.5 ps, cooled it to 1400 K in 9 ps and then to 100 K, and relaxed it. r²SCAN at 500 eV (PAW, Γ point, dipole correction) then relaxed it for up to 12 steps, towards 0.12 eV/Å. Atoms tagged 0 stayed where the potentials put them, and those tagged 2 moved as one body. The undoped stacks' and crystalline oxides' values were calculated beforehand in the DFT code, with the same PAW files. A threshold shift is the vacuum step of a blank, which is the same stack with a layer of HfO₂, less this stack's.", "check_against_measurements": "This method missed its check: for six elements, differences between mean shifts were 0.32 V off, where 0.25 was allowed and predicting no change gives 0.44. That supports a large change's direction, and not its size. The other quantities are unchecked. No measured shift was compared for Bi. No measured shift was compared for Ca.", "limits": "There is no silicon channel, gate metal or fixed charge, and the layer was put at the interface by hand. The potentials have no explicit long-range electrostatics. PET-MAD's energies favour large dipoles more than r²SCAN's do, so it probably exaggerates differences between layers. The slab's free faces can set its gap. The melt's height is fixed by an assumed volume for each oxide, which the added thickness mostly repeats.", "note": "This is one small glass. Its step scatters from glass to glass by 0.6 to 1.2 V, depending on the layer, so only the mean of many is a prediction. A state's shares are as the DFT code divides it among the atoms, and another division would give other shares.", "zero_of_the_shifts": "The blank only adds HfO₂ to HfO₂, which should shift nothing, yet its vacuum step lies 0.26 ± 0.05 V from that of the stack with no layer, for an unknown cause. So the zero of these shifts is unsure by about that much, and those from the blank were mostly more negative than the measured ones.", "threshold_shift_of_all_cells_V": {"mean": -0.897, "standard_error": 0.081, "cells": 127, "mean_from_the_stack_with_no_layer": -0.626}, "r2SCAN": {"vacuum_step_hafnia_less_silica_eV": -0.099, "slab_gap_eV": 3.412, "highest_filled_state_shares": {"O": 0.95, "Si": 0.0, "Hf": 0.05, "Bi": 0.0, "Ca": 0.0}, "lowest_empty_state_shares": {"O": 0.44, "Si": 0.02, "Hf": 0.02, "Bi": 0.49, "Ca": 0.04}, "threshold_shift_V": -1.486, "largest_force_left_eV_per_angstrom": 0.181, "dopants": {"Bi": {"effective_coordination_number": 3.25, "oxygen_bond_angstrom": 2.152, "share_of_its_oxygens_on_Si": 0.79, "share_of_its_oxygens_on_Hf": 0.29}, "Ca": {"effective_coordination_number": 5.09, "oxygen_bond_angstrom": 2.377, "share_of_its_oxygens_on_Si": 0.59, "share_of_its_oxygens_on_Hf": 0.53}}, "Si_O_Si_bridges": 40, "oxygens_on_one_Si": 16, "O_O_bonds": 0}, "structure_from_the_learned_potentials": {"cell_angstrom": [10.5, 10.5, 29.0], "elements": "O O Si O O O O Si O O O Si O O O Si O Si Si O O O O O O O Si O Si Si O O O Si O O Si O Si O Si O O O O Si O O Si O Si O O O O Si O O Si O O Si Si O O Si Si O Si Si O O O Hf O Hf O Hf Hf Hf Hf Hf O O O O O Hf O O O O O O O Hf O Hf O Hf O Hf O O Hf O Hf O Hf O O O Hf O O O O Hf O O O O O Hf O Hf Hf O O O Hf O Hf O O O O Hf O Hf O O O O O O Bi O O Bi Ca Ca Bi O O O O Ca O O Bi Ca", "tags": "011101100111100111110100110110010101000001100110000011000111101100001101111222121222221211121211222122211122121111222122121211211211111122222121111111111111111111", "positions_angstrom": [[8.967, 6.445, 8.375], [4.352, 6.072, 13.713], [1.512, 3.017, 12.085], [4.679, 6.939, 9.861], [9.405, 0.626, 8.261], [0.089, 3.666, 12.501], [9.26, 4.855, 10.557], [9.169, 3.607, 6.506], [5.308, 5.463, 5.547], [7.983, 3.812, 15.773], [7.338, 9.217, 12.705], [7.649, 7.772, 12.057], [3.654, 8.009, 12.111], [7.286, 8.563, 8.139], [1.901, 3.538, 7.788], [0.157, 0.262, 12.364], [7.741, 7.514, 10.46], [2.074, 4.295, 9.207], [8.977, 10.491, 9.654], [3.008, 9.258, 9.874], [4.008, 9.13, 7.628], [3.668, 4.667, 9.326], [6.119, 5.39, 7.98], [0.86, 5.498, 9.048], [7.385, 0.28, 9.822], [5.681, 0.542, 15.136], [3.455, 10.267, 8.623], [8.422, 4.709, 13.246], [4.177, 8.309, 10.6], [6.698, 5.622, 6.428], [3.082, 10.198, 5.466], [9.84, 0.383, 10.944], [2.336, 0.606, 7.799], [5.722, 9.854, 16.186], [7.866, 4.524, 6.081], [1.342, 1.391, 12.302], [9.377, 0.523, 6.634], [7.292, 7.122, 6.072], [1.704, 3.716, 6.185], [3.676, 7.601, 5.332], [1.979, 0.696, 6.204], [9.63, 0.392, 13.602], [6.517, 6.626, 12.37], [3.804, 6.419, 7.512], [4.608, 0.813, 9.146], [3.042, 6.933, 13.207], [5.685, 1.176, 11.595], [8.884, 2.026, 6.182], [8.414, 7.812, 9.049], [9.402, 3.874, 8.091], [4.685, 5.792, 8.703], [0.396, 0.261, 6.057], [1.742, 3.371, 10.49], [2.664, 3.542, 13.063], [2.661, 4.949, 5.622], [9.754, 5.168, 8.996], [0.123, 4.007, 5.824], [8.25, 2.575, 11.732], [8.223, 5.152, 14.816], [5.7, 3.98, 13.187], [9.152, 7.443, 12.667], [7.172, 8.71, 6.505], [9.073, 3.916, 11.951], [5.473, 9.252, 10.567], [8.358, 9.813, 6.136], [4.127, 9.036, 6.011], [3.829, 6.07, 5.929], [2.122, 2.226, 5.628], [5.868, 5.567, 13.38], [5.789, 0.313, 10.253], [5.762, 9.239, 5.839], [9.52, 8.931, 9.396], [5.775, 4.948, 17.933], [7.412, 3.57, 18.275], [5.693, 2.415, 17.954], [3.924, 9.649, 22.133], [0.422, 5.768, 23.613], [2.171, 1.812, 23.236], [3.87, 8.709, 18.358], [7.419, 4.405, 22.143], [5.673, 6.136, 19.58], [2.172, 7.064, 23.241], [9.162, 5.815, 21.662], [7.424, 8.213, 23.668], [9.16, 0.564, 21.65], [0.422, 8.21, 23.664], [3.952, 9.97, 19.953], [0.422, 4.402, 22.138], [7.369, 9.96, 19.944], [2.183, 10.037, 17.942], [9.194, 4.732, 18.156], [5.675, 8.534, 21.852], [3.934, 4.687, 19.882], [2.171, 5.814, 21.658], [9.12, 7.506, 17.996], [0.374, 8.724, 18.182], [7.419, 2.96, 23.666], [7.421, 9.651, 22.133], [9.168, 3.288, 21.85], [9.19, 6.134, 19.565], [9.171, 8.534, 21.849], [0.421, 9.65, 22.135], [7.416, 0.518, 23.608], [0.48, 4.711, 20.017], [7.49, 8.67, 18.309], [0.434, 9.968, 19.958], [9.167, 1.814, 23.236], [5.67, 3.288, 21.852], [2.178, 0.888, 19.489], [5.673, 5.817, 21.66], [9.146, 2.23, 17.789], [2.082, 4.884, 17.959], [0.497, 3.525, 18.289], [7.478, 2.027, 19.687], [3.923, 0.515, 23.606], [2.173, 3.285, 21.847], [0.422, 2.958, 23.659], [9.19, 0.84, 19.525], [5.669, 0.565, 21.648], [3.922, 8.209, 23.664], [7.356, 4.676, 19.992], [2.172, 8.535, 21.849], [7.425, 7.218, 19.814], [5.673, 7.064, 23.246], [5.669, 10.204, 17.87], [3.921, 3.497, 18.139], [5.67, 1.811, 23.236], [0.428, 3.679, 16.176], [5.634, 7.583, 18.064], [0.414, 0.517, 23.606], [5.689, 0.975, 19.512], [9.164, 10.011, 18.039], [2.176, 6.13, 19.542], [0.354, 8.605, 16.169], [0.451, 7.236, 19.67], [0.394, 1.986, 19.679], [7.418, 5.768, 23.624], [9.17, 7.065, 23.245], [3.918, 2.957, 23.666], [3.922, 4.401, 22.14], [2.169, 0.562, 21.653], [2.218, 2.324, 17.962], [3.922, 5.767, 23.615], [3.895, 7.246, 19.83], [1.785, 6.258, 12.426], [0.916, 9.315, 12.548], [9.51, 2.31, 15.674], [4.0, 4.07, 16.058], [9.311, 6.199, 15.284], [0.432, 7.564, 11.463], [4.858, 6.315, 16.168], [9.01, 8.503, 14.861], [7.273, 0.992, 13.003], [7.111, 8.968, 16.198], [2.272, 7.494, 17.862], [3.941, 1.987, 19.711], [6.688, 5.839, 14.809], [0.968, 6.084, 15.942], [2.48, 7.377, 14.645], [4.35, 8.91, 16.202], [4.24, 2.881, 14.324], [2.233, 9.397, 15.424]]}, "structure_after_r2SCAN": {"cell_angstrom": [10.5, 10.5, 29.0], "elements": "O O Si O O O O Si O O O Si O O O Si O Si Si O O O O O O O Si O Si Si O O O Si O O Si O Si O Si O O O O Si O O Si O Si O O O O Si O O Si O O Si Si O O Si Si O Si Si O O O Hf O Hf O Hf Hf Hf Hf Hf O O O O O Hf O O O O O O O Hf O Hf O Hf O Hf O O Hf O Hf O Hf O O O Hf O O O O Hf O O O O O Hf O Hf Hf O O O Hf O Hf O O O O Hf O Hf O O O O O O Bi O O Bi Ca Ca Bi O O O O Ca O O Bi Ca", "tags": "011101100111100111110100110110010101000001100110000011000111101100001101111222121222221211121211222122211122121111222122121211211211111122222121111111111111111111", "positions_angstrom": [[8.967, 6.445, 8.375], [4.407, 5.976, 13.353], [1.609, 3.039, 12.027], [4.699, 6.973, 9.817], [9.405, 0.626, 8.261], [0.168, 3.648, 12.465], [9.317, 4.93, 10.565], [9.169, 3.607, 6.506], [5.308, 5.463, 5.547], [8.154, 4.307, 15.771], [7.339, 8.989, 12.801], [7.704, 7.651, 12.002], [3.553, 8.008, 11.986], [7.286, 8.563, 8.139], [1.901, 3.538, 7.788], [0.225, 0.354, 12.336], [7.646, 7.559, 10.391], [2.07, 4.308, 9.187], [8.992, 10.494, 9.666], [2.986, 9.264, 9.844], [4.008, 9.13, 7.628], [3.657, 4.691, 9.338], [6.119, 5.39, 7.98], [0.86, 5.498, 9.048], [7.403, 0.293, 9.887], [6.088, 1.282, 14.813], [3.455, 10.267, 8.623], [8.655, 4.832, 13.309], [4.182, 8.332, 10.536], [6.698, 5.622, 6.428], [3.082, 10.198, 5.466], [9.879, 0.447, 10.925], [2.336, 0.606, 7.799], [6.03, 10.567, 15.88], [7.866, 4.524, 6.081], [1.467, 1.415, 12.255], [9.377, 0.523, 6.634], [7.292, 7.122, 6.072], [1.704, 3.716, 6.185], [3.676, 7.601, 5.332], [1.979, 0.696, 6.204], [9.743, 0.573, 13.578], [6.711, 6.331, 12.155], [3.804, 6.419, 7.512], [4.608, 0.813, 9.146], [3.163, 6.992, 13.21], [5.624, 1.26, 11.564], [8.884, 2.026, 6.182], [8.414, 7.812, 9.049], [9.402, 3.874, 8.091], [4.685, 5.792, 8.703], [0.396, 0.261, 6.057], [1.728, 3.351, 10.422], [2.806, 3.625, 12.884], [2.661, 4.949, 5.622], [9.754, 5.168, 8.996], [0.123, 4.007, 5.824], [8.223, 2.781, 11.734], [8.306, 5.573, 14.732], [5.857, 3.878, 13.326], [9.295, 7.428, 12.414], [7.172, 8.71, 6.505], [9.162, 4.036, 11.967], [5.45, 9.298, 10.596], [8.358, 9.813, 6.136], [4.127, 9.036, 6.011], [3.829, 6.07, 5.929], [2.122, 2.226, 5.628], [5.944, 5.486, 13.278], [5.776, 0.352, 10.264], [5.762, 9.239, 5.839], [9.528, 8.927, 9.425], [6.026, 5.652, 17.634], [7.709, 4.28, 17.971], [5.994, 3.122, 17.654], [4.243, 10.442, 21.786], [0.741, 6.561, 23.266], [2.49, 2.606, 22.889], [4.173, 9.456, 18.014], [7.738, 5.198, 21.796], [5.98, 6.907, 19.238], [2.491, 7.858, 22.894], [9.481, 6.609, 21.314], [7.743, 9.006, 23.32], [9.478, 1.358, 21.303], [0.74, 9.004, 23.316], [4.264, 10.733, 19.592], [0.74, 5.195, 21.791], [7.695, 10.72, 19.583], [2.454, 10.75, 17.578], [9.529, 5.437, 17.832], [5.993, 9.328, 21.505], [4.222, 5.466, 19.573], [2.49, 6.608, 21.31], [9.399, 8.213, 17.638], [0.693, 9.416, 17.799], [7.738, 3.753, 23.318], [7.74, 10.444, 21.786], [9.487, 4.082, 21.502], [9.488, 6.866, 19.214], [9.49, 9.328, 21.502], [0.739, 10.443, 21.787], [7.735, 1.311, 23.26], [0.8, 5.476, 19.678], [7.804, 9.404, 17.974], [0.744, 10.71, 19.604], [9.486, 2.608, 22.888], [5.989, 4.082, 21.504], [2.474, 1.601, 19.147], [5.992, 6.61, 21.312], [9.507, 2.9, 17.515], [2.371, 5.603, 17.617], [0.804, 4.227, 17.998], [7.801, 2.768, 19.369], [4.242, 1.308, 23.259], [2.492, 4.079, 21.499], [0.741, 3.752, 23.311], [9.519, 1.548, 19.18], [5.988, 1.359, 21.3], [4.241, 9.003, 23.316], [7.682, 5.467, 19.642], [2.491, 9.329, 21.502], [7.724, 7.991, 19.472], [5.992, 7.857, 22.899], [5.985, 10.95, 17.52], [4.224, 4.204, 17.9], [5.988, 2.604, 22.889], [0.682, 4.274, 15.845], [5.928, 8.32, 17.684], [0.732, 1.311, 23.259], [6.006, 1.718, 19.186], [9.501, 10.72, 17.658], [2.496, 6.879, 19.194], [0.67, 9.055, 15.8], [0.758, 7.985, 19.289], [0.714, 2.731, 19.397], [7.737, 6.562, 23.276], [9.489, 7.859, 22.898], [4.237, 3.751, 23.318], [4.241, 5.195, 21.793], [2.488, 1.356, 21.306], [2.519, 3.028, 17.65], [4.24, 6.561, 23.268], [4.218, 8.021, 19.503], [1.66, 6.452, 12.883], [0.935, 9.388, 12.563], [9.76, 2.889, 15.404], [4.239, 4.6, 15.828], [9.315, 6.714, 15.109], [0.617, 7.625, 11.441], [4.969, 6.904, 15.908], [9.175, 8.948, 14.577], [7.325, 1.113, 12.855], [7.408, 9.7, 15.861], [2.631, 8.218, 17.537], [4.244, 2.732, 19.413], [6.724, 6.091, 14.627], [1.075, 6.608, 15.619], [3.066, 7.645, 14.672], [4.624, 9.73, 15.815], [4.216, 3.066, 14.429], [2.506, 9.784, 14.951]]}, "run_times": ["melt and quench of 2 cells with the learned potential PET-MAD, 64 runs (162 atoms): 3,067 to 6,773 s each on 4 vCPUs (AMD EPYC, Intel Xeon).", "r²SCAN relaxation, 128 runs (162 atoms): 112 to 903 s each on 16 vCPUs (AMD EPYC, Intel Xeon).", "HSE06 single point, 4 runs (162 atoms): 463 to 796 s each on 16 vCPUs (AMD EPYC)."]}